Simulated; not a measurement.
{"formula": "Gd3In5O12", "space_group": "Ia-3d", "property": "orbital make-up of the electronic states", "method": {"name": "r²SCAN, with Löwdin's projections of the states", "program": "our DFT code", "known_error": "In our tests on 61 crystals, our DFT code and VASP agreed within 0.05 eV on a centre and 1 point on a share nine times in ten, but another choice of orbitals often changes a share by 10 to 60% of itself, and typically moves a centre by 0.1 eV, or by 0.3 for an early metal's d and 0.7 for a metal's p."}, "notes": ["Our DFT code projects the states on free atoms' orbitals, made orthogonal by Löwdin's method, and our own script averages over energy, so counts and shares are approximate.", "A shell's centre is the mean energy of the middle 80% of its filled states, over all its element's atoms, and its marks are the means around their 10% and 90% points. Its count includes its share of the bonds, so a formally empty shell has one too.", "What a shell has below the lowest energy that is counted, as in the 2s bands of N, O and F, is left out, so its count can be short.", "r²SCAN puts Gd's filled 4f states about 3 eV too high, and its empty ones too low.", "Energies are from the valence-band top, and states are counted down to −12 eV, or −17 for In 5s. A shell may have gaps between its marks, so its centre is a mean and needn't be a level. Weight in a distant band can pull a mark far out, and the centre too.", "The shares of the highest filled and the lowest empty state are means over any states that are degenerate with them. Those within 0.3 eV can differ, since a flatter band nearby can outweigh that state.", "The d shell of Gd is wide enough to take in part of the neighbours' states, so its weight in the filled states can be too high.", "These states are calculated without spin–orbit coupling, which would split Gd 4f and In 5p.", "The remaining notes are on the crystal's structure and ground state.", "The gap of an oxide of Zn, Cd, In or tetravalent Sn in r²SCAN is often half the real one.", "r²SCAN can choose the wrong magnetic order, or give one to a crystal that really has none."], "caution": "Some of these results are doubtful; see the notes after them.", "values": {"filled_shells": {"Gd 5d": {"electrons_per_atom": 1.1, "centre_eV": -2.45, "lower_mark_eV": -4.6, "upper_mark_eV": -1.0}, "Gd 4f": {"electrons_per_atom": 7.1, "centre_eV": -2.6, "lower_mark_eV": -2.8, "upper_mark_eV": -2.1}, "In 5s": {"electrons_per_atom": 0.6, "centre_eV": -4.49, "lower_mark_eV": -6.6, "upper_mark_eV": -2.6}, "In 5p": {"electrons_per_atom": 0.7, "centre_eV": -2.64, "lower_mark_eV": -4.2, "upper_mark_eV": -1.1}, "O 2p": {"electrons_per_atom": 4.9, "centre_eV": -1.78, "lower_mark_eV": -4.0, "upper_mark_eV": -0.5}}, "shares_within_0.3_eV_of_the_valence_band_top_percent": {"O 2p": 92, "Gd 4f": 2, "Gd 5d": 1, "In 5p": 1, "the rest": 5}, "shares_within_0.3_eV_of_the_conduction_band_bottom_percent": {"In 5s": 36, "O 2p": 15, "In 5p": 1, "the rest": 47}, "shares_of_the_highest_filled_state_percent": {"O 2p": 92, "Gd 4f": 3, "the rest": 4}, "shares_of_the_lowest_empty_state_percent": {"In 5s": 37, "O 2p": 11, "the rest": 52}, "other_spins_edge_below_the_valence_band_top_eV": 0.11, "other_spins_edge_above_the_conduction_band_bottom_eV": 0.09, "top_and_bottom_have_opposite_spins": false}, "structure": {"cell": {"a": 13.089}, "sites": [["Gd", "24c", 0.125, 0, 0.25], ["In", "16a", 0, 0, 0], ["In", "24d", 0.375, 0, 0.25], ["O", "96h", 0.0216, 0.0628, 0.6519]], "relaxed_in": "r²SCAN", "starting_structure": "a calculated one from the Alexandria database"}, "ground_state": {"method": "r²SCAN", "program": "our DFT code", "energy_above_hull_meV_per_atom": 82, "magnetic_order": "ferromagnetic", "kind_of_order_is_decided_in_this_method": false}, "notes_on_the_results": {"notes": ["The rest of the states lies in shells that aren't named, such as most elements' outer s, or in no orbital, as between the atoms. At the conduction-band bottom it is so large that the named shells are a poor description. Most metals' empty p shells aren't projected on, so their neighbours' counts and shares take in part of that weight.", "The remaining notes are on the crystal's structure and ground state.", "The magnetic order is undecided, since the lowest states are too close to rank with confidence.", "The gap depends on the order: in r²SCAN and on the same k-points, another state, with a net moment of 7.0 μB per formula unit, has a gap that is 0.06 eV wider."]}, "run_times": {"this_property": ["Our DFT code, r²SCAN single point with density of states (80 atoms, 3×3×3 k-mesh, 6×6×6 k-mesh for the density of states, spin-polarised): 8.2 min on 16 vCPUs (Intel Xeon)."]}}